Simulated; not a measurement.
{"material": "amorphous Ge₀.₈Sc₀.₂O₁.₉ on 4H-SiC", "family": "amorphous insulators on GaN and silicon carbide", "design": {"channel": "4H-SiC", "host": "Ge", "guest": "Sc", "share": 0.2, "nitrogen": 0}, "what": "band alignment of amorphous Ge₀.₈Sc₀.₂O₁.₉ on 4H-SiC(0001)", "method": "The line-up is the mean of 10 stacks in r²SCAN, and the insulator's edges are the median of 6 vibrating cells in dielectric-dependent PBE0. All were quenched with the learned potential PET-MAD. The channel's edges are HSE06's, with spin–orbit coupling. The code is our DFT code, but for the channel's lattice and spin–orbit shift and the permittivity, which are VASP's. The interfaces are abrupt, with no interlayer. A stack has a gap if r²SCAN gives it over 0.3 eV at its one k-point. The others are averaged in, and the barriers are unsound if they are the majority. The optical permittivity is from r²SCAN in VASP.", "check_against_measurements": {"summary": "Barriers for holes were compared with 18 photoemission values from three groups, mostly of simple oxides on GaN. A change of insulator within one group's values was 0.63 eV off, against 1.03 eV for predicting no change, but among the metal oxides alone it was hardly better than predicting no change. Barriers for electrons failed the same check (1.6 eV off, no better than no change), and oxynitrides, the interface's own dipole and the other properties are unchecked.", "properties": {"barrier for holes": {"bar": "missed, with an error in a change of 0.63 eV, where 0.5 was allowed and predicting no change gives 1.03", "least_change_taken_as_resolved": "0.65 eV"}}, "failed": {"barrier for electrons": "an error in a change of 1.63 eV, against a bar of 0.50 and 1.60 for predicting no change"}}, "known_limit": "Against 12 measured cases on GaN and SiC, ten of this method's conduction edges were within about 0.8 eV, as often high as low. MgO's was about 3 eV too low, and that of an oxide of Al and Ti 1.5 eV too high. So a change in the barrier for electrons between insulators was no better than predicting none.", "caveats": ["By our own rule, a cell is partly crystallised if its cations' strongest Bragg peak is over half a perfect crystal's. Glassy ones have 0.15 to 0.4 of it, and some lie between.", "The hybrid's gaps of these glasses can miss those of real films by about 2 eV either way. Silica's is 9.9 eV against a measured 8.9 (Afanas'ev and Stesmans, 2000), and MgO's barriers on GaN are 2.3 eV for holes and 0.1 for electrons, against a measured 1.2 and 2.8 (Supardan and colleagues, 2019)."], "percent_of_stacks_with_a_gap": 90.0, "channel_gap_ev": 3.137, "values": {"electron_barrier_ev": -0.097, "hole_barrier_ev": 3.24, "insulator_gap_ev": 6.281, "density_g_cm3": 3.563, "optical_permittivity": 2.788}, "standard_errors_of_sampling": {"electron_barrier_ev": 0.164, "hole_barrier_ev": 0.172, "insulator_gap_ev": 0.058, "density_g_cm3": 0.061, "optical_permittivity": 0.039}, "partly_crystallised_but_counted_with_the_rest": {"stacks": "0 of 10", "cells_of_the_glass": "0 of 6"}, "definitions": "The barrier for holes is the channel's valence edge less the insulator's, and that for electrons is the insulator's conduction edge less the channel's. By our own rule, the glass's valence edge passes over one filled level for every 20 anions, which in oxides usually puts it 0.2 to 0.7 eV under the highest, and with nitrogen can put it further. Its conduction edge passes over up to as many empty levels that are spread over fewer than ten atoms.", "run_times": ["r²SCAN and HSE06 on the channel's crystal in our DFT code (8 atoms): 8 s on 16 vCPUs (Intel Xeon).", "melt, quench and vibrations of the glass with PET-MAD, 6 runs (116 atoms): 2,376 to 3,223 s each on 4 vCPUs (AMD EPYC).", "r²SCAN relaxation of the glass in our DFT code, 6 runs (116 atoms): 226 to 711 s each on 16 vCPUs (AMD EPYC, Intel Xeon).", "levels of the glass in our DFT code, once with HSE06 and twice with dielectric-dependent PBE0, 6 runs (116 atoms): 438 to 780 s each on 16 vCPUs (AMD EPYC).", "melt and quench of the insulator on the channel with PET-MAD, 10 runs (296 atoms): 1,007 to 4,465 s each on 16 vCPUs (AMD EPYC, Intel Xeon).", "r²SCAN relaxation of the stack in our DFT code, 10 runs (392 atoms): 260 to 508 s each on 16 vCPUs (AMD EPYC, Intel Xeon)."]}